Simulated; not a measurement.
{"formula": "AgInTeSe", "space_group": "Cc", "property": "point defect", "of": {"defect": "interstitial H"}, "method": {"name": "HSE06 supercell at one k-point, with the atoms held where r²SCAN+rVV10 left them after a search in PBEsol, and corrected for its size", "program": "VASP 6.6.1, with our DFT code for the band gap and the permittivities, and pydefect 0.10.1 for the correction", "known_error": "Hydrogen's levels were 0.09 eV from measured ones on average in eight semiconductors."}, "notes": ["Charges from +1 to −1 were calculated, in a supercell of 48 atoms whose images lie 11.7 Å apart. There, at one mean-value k-point, away from Γ, VASP relaxed twelve defect structures with PBEsol, and then, with r²SCAN+rVV10, the best at each charge that the defect held. A relaxation stops, often at its first step in the second functional, once it is predicted to gain under 4 meV more in the first or 8 meV in the second, and that gain is counted. One that runs out of steps may have up to 50 meV left. The size correction (after Kumagai and Oba) uses a static permittivity of 10.3 to 11.2 by axis, from our DFT code's perturbation theory with r²SCAN. That functional gives this crystal a direct gap of only 0.48 eV, so the permittivity is a rough one, from a coarse k-mesh that avoids the points of high symmetry.", "Only its likeliest places were calculated, so a lower one may have been missed. Only the nearest neighbours are listed, so longer bonds may be left out.", "A shallow level's depth isn't the hybrid's own, since the model takes its mass and permittivity from the study in r²SCAN.", "The remaining notes are on the crystal's structure and ground state.", "r²SCAN+rVV10 puts Cu's and Ag's filled d levels too high, so such a compound's gap is typically 0.6 to 1.1 eV too narrow, and can close.", "With spin–orbit coupling a gap in r²SCAN+rVV10 is usually too narrow, so it needn't be nearer the real one than the gap without."], "values": {"host_band_gap_eV": 0.92, "stable_charges": [1, 0], "transition_levels": [{"charges": "+1/0", "above_valence_band_eV": 0.91, "below_conduction_band_eV": 0.01, "kind": "shallow donor"}]}, "structure": {"cell": {"a": 8.888, "b": 8.899, "c": 7.527, "beta": 125.23}, "sites": [["Ag", "4a", 0, 0.1396, 0], ["In", "4a", 0.0198, 0.383, 0.4984], ["Te", "4a", 0.135, 0.1214, 0.7482], ["Se", "4a", 0.1362, 0.3796, 0.2495]], "relaxed_in": "r²SCAN+rVV10", "starting_structure": "a calculated one from the Open Quantum Materials Database"}, "ground_state": {"method": "r²SCAN+rVV10", "program": "our DFT code", "energy_above_hull_meV_per_atom": 7, "magnetic_order": "none"}, "notes_on_the_results": {"notes": ["VASP then ran HSE06 on three of the defect's structures and on the perfect cell, with the atoms held. Those are the states that were stable in r²SCAN or might become so, and the hybrid hasn't tested any other charge. The valence-band top is the perfect cell's highest level, moved by r²SCAN's step from its k-point to the true top, and the gap of 0.9 eV is HSE06's by our DFT code. These values leave out spin–orbit coupling, which narrows the ground state's gap by 0.10 eV.", "As the Fermi level rises through the gap, the defect's charge goes from +1 to 0. (+1/0) is shallow: no deeper state of its electron was found, and a hydrogen-like model with a calculated band mass of 0.09 free-electron masses binds it by roughly 0.011 eV. No negative state was found to be stable in the gap (though the crossing (+1/−1) lies only 0.14 eV inside the conduction band).", "Counting from the valence-band top, the study from r²SCAN+rVV10's energies, in the same gap, has (+1/−1) at 0.90 eV.", "At a charge of +1, it has 1 Se at 1.53 Å."]}, "run_times": {"this_property": ["Our DFT code, r²SCAN single point, 2 runs (8 atoms): 12 s (36 k-points) and 30 s (180 k-points) on 4 vCPUs (AMD EPYC).", "Our DFT code, r²SCAN single point with band energies (8 atoms, 100 k-points, bands at 146 k-points): 18 s on 16 vCPUs (AMD EPYC).", "Our DFT code, r²SCAN single point with band energies (8 atoms, 100 k-points, bands at 5 k-points): 19 s on 4 vCPUs (AMD EPYC).", "Our DFT code, HSE06 single point with band energies (8 atoms, 75 k-points, bands at 1 k-point): 2.7 min on 16 vCPUs (AMD EPYC).", "Our DFT code, HSE06 single point (8 atoms, 75 k-points): 2.3 min on 16 vCPUs (AMD EPYC).", "Our DFT code, r²SCAN single point with band energies (8 atoms, 75 k-points, bands at 4 k-points): 14 s on 4 vCPUs (AMD EPYC).", "Our DFT code, r²SCAN DFPT permittivity and Born charges with their ground state (8 atoms, 32 k-points): 2.3 min on 16 vCPUs (AMD EPYC).", "Our DFT code, r²SCAN DFPT Γ-point phonons with their ground state (8 atoms, 32 k-points): 12 min on 16 vCPUs (AMD EPYC).", "pydefect, finite-size charge corrections, 16 runs: 2 to 4 s each on 4 vCPUs (AMD EPYC), summing to 36 s.", "Its runs, timed or not, include those on the perfect crystal, and the semilocal search for the defect's structures."]}}